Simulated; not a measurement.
{"formula": "MgIn2GeN4", "space_group": "I-42m", "property": "Pockels effect", "method": {"name": "r²SCAN perturbation theory for χ⁽²⁾, the Raman tensors, the Born charges and the vibrations at Γ, in a clamped cell at 0 K and at low optical frequency", "program": "The DFT code, with our own scripts for combining those by Veithen, Gonze and Ghosez's formula", "known_error": "In our tests on three crystals whose gaps in r²SCAN are under 1.5 eV, CdSe's r was 0.9 times the measured one, GaAs's 1.4 times, and CuCl's had the wrong sign."}, "notes": ["r is in Voigt's notation, with x, y and z along a, b and c. Symmetry gives the entries that aren't listed, and all change sign in the inverted crystal.", "Each largest value is over all polarisations of the light and directions of the field. The field's sense, which isn't given, is the one that makes r positive, and its parts' signs follow that.", "A field E changes the refractive index n by −n³rE/2.", "A direction in square brackets is a lattice vector's.", "The remaining notes are on the crystal's structure and ground state.", "The gap in r²SCAN is typically 20 to 30% too narrow, by our tests."], "values": {"largest_r_pm_per_V": 1.2, "largest_n3r_pm_per_V": 17.7, "largest_n3r_over_the_permittivity_along_the_field_pm_per_V": 1.62, "of_the_largest_r": {"light_polarised": "along [110]", "field": "along c", "electrons_part_pm_per_V": -0.08, "ions_part_pm_per_V": 1.28, "clamped_permittivity_along_the_field": 11.0, "vibrations_that_give_most": [{"frequency_cm-1": 476, "part_pm_per_V": 0.97, "kinetic_energy": "79% on N and 14% on Mg"}, {"frequency_cm-1": 637, "part_pm_per_V": 0.22, "kinetic_energy": "93% on N"}]}, "r_pm_per_V": {"r63": -1.2, "r41": -0.78}, "electrons_parts_pm_per_V": {"r63": 0.08, "r41": 0.08}, "ions_parts_pm_per_V": {"r63": -1.28, "r41": -0.86}, "refractive_indices_for_light_polarised": {"across c": 2.454, "along c": 2.485}}, "structure": {"cell": {"a": 4.838, "c": 9.295}, "sites": [["Mg", "2a", 0, 0, 0], ["In", "4d", 0, 0.5, 0.25], ["Ge", "2b", 0, 0, 0.5], ["N", "8i", 0.2295, 0.2295, 0.3891]], "relaxed_in": "r²SCAN", "starting_structure": "a calculated one from the Alexandria database"}, "ground_state": {"method": "r²SCAN", "program": "dft", "energy_above_hull_meV_per_atom": 40, "magnetic_order": "none"}, "notes_on_the_results": {"notes": ["The electrons' response keeps r²SCAN's own gap, which is about 1.2 eV on its k-mesh, though a mesh can miss the band edges. The cell is clamped, as above its acoustic resonances, so the part that a piezoelectric strain adds is left out.", "The product n³r is largest for about the same light and field as r.", "The ratio of n³r to the clamped permittivity along the field is largest for about the same light and field as r."]}, "run_times": {"this_property": ["r²SCAN DFPT Raman tensors and χ⁽²⁾ with their ground state (8 atoms, 5×5×5 k-mesh, 10×10×10 k-mesh for the density and further k-points of its own for the field's response): 2.5 min on 16 vCPUs (AMD EPYC).", "r²SCAN DFPT Γ-point phonons, permittivity and Born charges with their ground state (8 atoms, 200 k-points, further k-points of its own for the field's response): 60 s on 16 vCPUs (AMD EPYC).", "Together these used 56 vCPU-minutes."]}}